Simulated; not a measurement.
{"formula": "La7Pd3", "space_group": "P6_3mc", "property": "surface energy and work function", "of": {"face": "(1 0 -1 0)", "termination": "La, with 2 La at 0.47 Å beneath it as cut"}, "method": {"name": "r²SCAN on a slab", "program": "dft", "known_error": "In our r²SCAN tests, work functions were 0.2 eV too low on average and up to 0.7 (37 faces of 16 crystals), and five elements' mean surface energies within 21% of measurement; compounds' are untested."}, "notes": ["The surface stress is rough: in our test on one face of a metal, it went from 0.8 to 1.9 N/m with the mesh and the thickness.", "The cut breaks 23.3 La–La (3.57 to 4.01 Å) and 11.6 La–Pd (2.99 to 3.67 Å) bonds per nm², for the two new faces together.", "The slab is bare and stoichiometric. A learned potential (PET-OMat) chose its cut and starting positions, from which r²SCAN relaxed it. A reconstruction may have been missed, and no other thickness was tried."], "structure": {"cell": {"a": 10.355, "c": 6.633}, "sites": [["La", "2b", "1/3", "2/3", 0], ["La", "6c", 0.1253, 0.8747, 0.215], ["La", "6c", 0.4634, 0.5366, 0.5159], ["Pd", "6c", 0.1883, 0.8117, 0.7599]], "relaxed_in": "r²SCAN", "starting_structure": "a calculated one from the Materials Project", "slab": {"atoms": 40, "thickness_A": 17.9, "surface_cell": {"a": 6.63, "b": 10.35, "gamma": 90.0}}}, "values": {"surface_energy_J_per_m2": 0.85, "work_function_eV": 2.6, "tensile_surface_stress_averaged_over_directions_N_per_m": 1.0, "outer_atoms_move_out_from_slab_middle_A": {"La": 0.07}}, "ground_state": {"method": "r²SCAN", "program": "dft", "energy_above_hull_meV_per_atom": 0, "magnetic_order": "none"}, "run_times": {"this_property": ["The learned potential PET-OMat, first guess at the structure, which DFT may not use (20 atoms): 13 s on 4 vCPUs (AMD EPYC).", "The learned potential PET-OMat, screening and relaxations of candidate slabs, 3 runs (at most 112 atoms): from 81 s (1 face) to 3.3 min (11 faces) on 16 vCPUs (AMD EPYC), summing to 6.8 min.", "r²SCAN relaxation in a fixed cell, 5 runs (40 atoms, cell with vacuum): from 77 s (16 k-points, 6 steps) to 3.4 min (24 k-points, 7 steps) on 16 vCPUs (AMD EPYC), summing to 11 min.", "r²SCAN single point, 8 runs: from 50 s (20 atoms, 360 k-points) to 3.0 min (40 atoms, 36 k-points, cell with vacuum) on 16 vCPUs (AMD EPYC), summing to 16 min.", "Together these used 9.0 vCPU-hours.", "These runs were for 5 cuts of its faces together."]}}